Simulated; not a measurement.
{"formula": "LiLaNpO5", "space_group": "C2/c", "property": "magnetic ground state among collinear orders", "method": {"name": "r²SCAN", "program": "dft", "known_error": "On compounds of Ce, Yb and the actinides in our tests, it told rightly whether a magnet has a net moment or is an antiferromagnet in 29 of 41, and gave moments to 30 of 43 that have no magnetic order."}, "notes": ["The moments are spins alone, and a site's is that within a sphere whose radius is about 0.4 of its atom's shortest bond.", "A label such as O2 counts that element's sites, in the structure's order.", "The values with spin–orbit coupling rest on a further run, with no atom moved and the spins started along c. All the others leave it out. A small change in an actinide's spin doesn't show that the coupling matters little.", "A partly filled 5f shell has several states in r²SCAN, and a calculation can end in one that is up to 0.1 eV per atom above the lowest, with another gap and another ranking of the magnetic orders.", "The moments on neptunium are the spins alone, without the orbital moment, which opposes the spin and is usually as large or larger. The real moments on neptunium, and their order, may be quite different, or they may vanish.", "r²SCAN puts the filled 5f levels of neptunium too high and the empty ones too low, so the real gap may be much wider than r²SCAN's, as it was by 1.5 to 2 eV in our tests of three dioxides.", "With spin–orbit coupling a gap in r²SCAN is usually too narrow, so it needn't be nearer the real one than the gap without."], "caution": "Some of these results are doubtful; see the notes after them.", "values": {"magnetic_order": "antiferromagnetic", "kind_of_order_is_decided_in_this_method": true, "net_moment_μB_per_formula_unit": 0.0, "site_moments_μB": {"Np": [0.97, -0.97], "O2": [0.04, -0.04], "O3": [0.04, -0.04]}, "with_spin_orbit": {"sizes_of_spin_moments_μB": {"Np": 0.9}}, "without_it_on_the_same_k_points": {"sizes_of_spin_moments_μB": {"Np": 0.97}}, "list_of_orders": [{"order": "spins opposed in all of the Np–Np pairs at 3.94 Å and all at 5.86 Å", "energy_meV_per_magnetic_atom": -1.2}, {"order": "the ground state's order (spins opposed in all of the Np–Np pairs at 3.94 Å and none at 5.86 Å)", "energy_meV_per_magnetic_atom": -1.1}, {"order": "spins opposed in all of the Np–Np pairs at 3.94 Å and half at 5.86 Å", "energy_meV_per_magnetic_atom": -1.0}, {"order": "spins opposed in half of the Np–Np pairs at 3.94 Å and all at 5.86 Å", "energy_meV_per_magnetic_atom": -0.6}, {"order": "parallel spins", "energy_meV_per_magnetic_atom": 0}]}, "structure": {"cell": {"a": 6.857, "b": 9.507, "c": 8.07, "beta": 116.94}, "sites": [["Li", "4e", 0, 0.0631, 0.25], ["La", "4e", 0, 0.4165, 0.25], ["Np", "4c", 0.25, 0.25, 0], ["O", "4e", 0, 0.6646, 0.25], ["O", "8f", 0.027, 0.2057, 0.0845], ["O", "8f", 0.2431, 0.4485, 0.0975]], "relaxed_in": "r²SCAN", "starting_structure": "a calculated one from the Alexandria database"}, "ground_state": {"method": "r²SCAN", "program": "dft", "energy_above_hull_meV_per_atom": 39}, "notes_on_the_results": {"notes": ["By their coarse meshes of k-points, the list's energies can be several meV off.", "Spins are opposed in all of the Np–Np pairs at 3.94 Å. The spins form alternating (001) layers, 3.6 Å apart.", "This is the lowest state found from nine collinear starts. The list's distances and energies, per Np, are from rougher runs with fewer k-points, on the structure relaxed from parallel spins. With the full k-points, and relaxed only where that promised a gain, this state lies 1.1 meV per Np below parallel spins. Relaxing this order promised next to no gain, so its structure is the one to which the parallel start relaxed. The order that is lowest in the list has no final run to set against this one, so the pattern of the opposed spins is in doubt. The list leaves out further states, from −0.5 up."]}}